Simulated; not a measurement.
{"formula": "SrAg3Ge", "space_group": "I4mm", "property": "orbital make-up of the electronic states", "method": {"name": "r²SCAN, with Löwdin's projections of the states", "program": "our DFT code", "known_error": "In our tests on 61 crystals, our DFT code and VASP agreed within 0.05 eV on a centre and 1 point on a share nine times in ten, but another choice of orbitals often changes a share by 10 to 60% of itself, and typically moves a centre by 0.1 eV, or by 0.3 for an early metal's d and 0.7 for a metal's p."}, "notes": ["Our DFT code projects the states on free atoms' orbitals, made orthogonal by Löwdin's method, and our own script averages over energy, so counts and shares are approximate.", "A shell's centre is the mean energy of the middle 80% of its filled states, over all its element's atoms, and its marks are the means around their 10% and 90% points. Its count includes its share of the bonds, so a formally empty shell has one too.", "Energies are from the Fermi level, and states are counted down to −12 eV, or −17 for Ge 4s and Ge 4p. A shell may have gaps between its marks, so its centre is a mean and needn't be a level. Weight in a distant band can pull a mark far out, and the centre too.", "Densities of states are of both spins, and are converged to about 5%, except beside narrow peaks and in dips. Those at the Fermi level are averaged over about 0.1 eV, so beside a steep edge they take in its tail.", "The rest of the states lies in shells that aren't named, such as most elements' outer s, or in no orbital, as between the atoms. Most metals' empty p shells aren't projected on, so their neighbours' counts and shares take in part of that weight.", "The empty d shell of Sr is projected on for the shares, and not for the counts.", "The d shell of Sr is wide enough to take in part of the neighbours' states, so its weight at the Fermi level can be too high."], "caution": "The crystal's structure or ground state is in some doubt; see the notes after the results.", "values": {"filled_shells": {"Ag 4d": {"electrons_per_atom": 9.8, "centre_eV": -5.01, "lower_mark_eV": -5.8, "upper_mark_eV": -3.9}, "Ge 4s": {"electrons_per_atom": 1.6, "centre_eV": -8.67, "lower_mark_eV": -9.7, "upper_mark_eV": -2.7}, "Ge 4p": {"electrons_per_atom": 3.7, "centre_eV": -2.58, "lower_mark_eV": -5.7, "upper_mark_eV": -0.5}}, "states_at_the_fermi_level_per_eV_per_atom": 0.41, "mean_states_per_eV_per_atom_in_ranges_from_the_fermi_level": {"−1.5 to 0 eV": 0.35, "−0.3 to 0 eV": 0.42, "0 to 0.3 eV": 0.31, "0 to 1.5 eV": 0.34}, "shares_at_the_fermi_level_percent": {"Ge 4p": 32, "Sr 4d": 24, "Ag 4d": 9, "Ge 4s": 4, "the rest": 32}, "states_at_the_fermi_level_per_eV_per_atom_of_its_element": {"Sr 4d": 0.49, "Ag 4d": 0.06, "Ge 4s": 0.075, "Ge 4p": 0.64}}, "structure": {"cell": {"a": 4.784, "c": 9.884}, "sites": [["Sr", "2a", 0, 0, 0], ["Ag", "2a", 0, 0, 0.3864], ["Ag", "4b", 0, 0.5, 0.2413], ["Ge", "2a", 0, 0, 0.6442]], "relaxed_in": "r²SCAN", "starting_structure": "a calculated one from the Alexandria database"}, "ground_state": {"method": "r²SCAN", "program": "our DFT code", "energy_above_hull_meV_per_atom": 84, "magnetic_order": "none"}, "notes_on_the_results": {"notes": ["Within 1.5 eV of the Fermi level the density of states, per eV and atom and averaged over about 0.1 eV, is highest (0.46) at +1.30 eV. Within 1.5 eV of the Fermi level it is lowest (0.25) at +0.45 eV.", "The remaining notes are on the crystal's structure and ground state.", "Another structure of this formula, one built by analogy with a form of SrAu₃Ge, in space group P4/nmm, lies 32 meV per atom below the crystal."]}, "run_times": {"this_property": ["Our DFT code, r²SCAN single point with density of states, 2 runs (5 atoms, 8×8×8 k-mesh, 15×15×15 k-mesh for the density of states): 71 to 76 s each on 4 vCPUs (Intel Xeon).", "Of these, the runs added for the analysis of the shells (methods run: r²SCAN) used 4.7 vCPU-minutes.", "Of these, the runs added for the analysis of the Fermi level (methods run: r²SCAN) used 5.1 vCPU-minutes.", "A calculation may also rest on runs that weren't added for it."]}}